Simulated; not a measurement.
{"formula": "Li2HgO2", "space_group": "I4/mmm", "property": "refractive index and optical absorption", "method": {"name": "r²SCAN by independent particles, moved to HSE06's gap, without excitons, local fields, phonons or spin–orbit coupling", "program": "dft", "known_error": "In our tests on 54 crystals with direct gaps over 1.2 eV, it missed the refractive index measured below the gap by 3% on average, while Abbe numbers were about a quarter too high, and absorption near the edge was often only half the measured."}, "notes": ["If p, d or f levels of Hg form a band edge, spin–orbit coupling mixes them, which can brighten a weak or forbidden transition, though not one that parity forbids, and can shrink the spread between polarisations.", "The onsets share the error of HSE06's gap. In our tests on 150 semiconductors to which it gave 1 to 4 eV, HSE06 missed the measured gap by 0.3 eV on average, and was up to about 1 eV too narrow in ionic ones.", "Coordinates of k are in the reciprocal axes of the conventional cell.", "The remaining notes are on the crystal's structure and ground state.", "The gap in r²SCAN is typically 20 to 30% too narrow, by our tests."], "structure": {"cell": {"a": 3.033, "c": 12.555}, "sites": [["Li", "4e", 0, 0, 0.3116], ["Hg", "2a", 0, 0, 0], ["O", "4e", 0, 0, 0.1579]], "relaxed_in": "r²SCAN", "starting_structure": "a calculated one from the Materials Project"}, "values": {"refractive_index_at_long_wavelengths": 2.17, "electronic_permittivity": 4.73, "refractive_index_at_589_nm": 2.28, "refractive_index_at_589_nm_by_polarisation": {"across c": 2.12, "along c": 2.56}, "birefringence_at_long_wavelengths": 0.381, "birefringence_at_589_nm": 0.432, "abbe_number": null, "onset_of_direct_absorption_at_1_per_μm_eV": 3.35, "onset_above_band_gap_eV": 1.19, "onset_of_direct_absorption_at_10_per_μm_eV": 3.86, "direct_absorption_at_589_nm_per_μm": 0, "efficiency_of_an_ideal_solar_cell_0.5_μm_thick_by_direct_absorption_percent": 5.6}, "ground_state": {"method": "r²SCAN", "program": "dft", "energy_above_hull_meV_per_atom": 121, "magnetic_order": "none"}, "notes_on_the_results": {"notes": ["Every transition is moved up by 0.78 eV, which makes the least direct gap 2.20 eV, as in HSE06. The band gap in HSE06 is 2.16 eV, and without phonons nothing is absorbed between the two.", "The transition across r²SCAN's least direct gap, at a point near k = (0.47, 0, 1), is forbidden or nearly so: its Kane energy 2|p|²/m is under 0.01 eV. The first transition at that point whose mean Kane energy is 1 eV or more lies 1.56 eV higher.", "Direct absorption that is under 1 per μm, but can still matter in a thick piece, begins at the least direct gap of 2.20 eV.", "Some polarisation reaches 1 per μm at 3.18 eV, and at 3.54 eV all of them do, a spread of 0.36 eV. By axis, it is first reached at 3.54 eV across c and 3.18 eV along c.", "Up to 9 eV, the mean ε₂, smoothed by 0.1 eV, has peaks of 8.5 at 5.9 eV and 4.9 at 7.8 eV.", "The mean index rises by 0.0802 from 656 to 486 nm, for an Abbe number of 15.9, which doesn't count, since the crystal absorbs at or near those wavelengths.", "Sunlight (AM1.5G) offers 11.4 mA/cm² above the band gap of 2.16 eV, of which a film 500 nm thick on a mirror, with no reflection at its front, absorbs 3.3. With only the radiative loss of a perfect absorber with that gap, a film's efficiency would be 5.6%.", "The remaining notes are on the crystal's structure and ground state.", "The crystal lies 121 meV per atom above another structure of this formula, one from our own calculations in space group I4/mmm too but with its atoms arranged differently."]}, "run_times": {"this_property": ["HSE06 single point with band energies (5 atoms, 243 k-points, bands at 5 k-points): 5 s on 16 vCPUs (AMD EPYC).", "r²SCAN single point with independent-particle optics (5 atoms, 400 k-points, 200-point k-mesh for the optics, 34 bands, k·p interpolation between the k-points): 12 s on 4 vCPUs (Intel Xeon).", "r²SCAN single point with independent-particle optics (5 atoms, 400 k-points, 1 k-point for the optics, 8 empty bands): 6 s on 4 vCPUs (Intel Xeon).", "Together these used 2.5 vCPU-minutes."]}}